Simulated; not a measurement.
{"formula": "V2CuAu", "space_group": "P4mm", "property": "magnetocrystalline anisotropy and orbital moments", "method": {"name": "r²SCAN with spin–orbit coupling, in the projected form, by second variation, summed by tetrahedra", "program": "dft", "known_error": "On 20 ferromagnetic metals in our tests, given their measured structures and orders, it had the measured easy direction for 16 and the anisotropy constant within a factor of two for 10, but another order can reverse its sign. r²SCAN has no unique form for spins that can tilt. On 60 random magnets with small cells, in the DFT code but with smearing, older PAW data and coarser k-meshes, the spin–orbit part in its multicollinear form, which we trust less, differed from the projected form's by a median of 21%, and had the other sign for 6. In the projected form, second variation came within 10% of self-consistent runs for 56 of the 58 of those that had both."}, "notes": ["In the calculated order, spins are opposed in all of the V1–V2 pairs at 2.67 Å and in none of the V1–V1 pairs at 3.14 Å. An element's sites are numbered as they come in the structure. The real crystal's pattern can be another.", "With so heavy an element, second variation can be a third off a self-consistent result.", "The anisotropy is for 0 K, and includes the dipolar energy. We haven't tested the orbital moments against measurements.", "The remaining notes are on the crystal's structure and ground state.", "r²SCAN can give a metal moments that are too large, or that the real one lacks, and can choose the wrong order."], "structure": {"cell": {"a": 3.144, "c": 5.805}, "sites": [["V", "1a", 0, 0, 0], ["V", "1b", 0.5, 0.5, 0.2561], ["Cu", "1a", 0, 0, 0.4786], ["Au", "1b", 0.5, 0.5, 0.7366]], "relaxed_in": "r²SCAN", "starting_structure": "a calculated one from the Alexandria database"}, "values": {"anisotropy_constant_MJ_per_m3": 0.87, "anisotropy_energy_meV_per_magnetic_atom": 0.16, "easy_axis": "c", "direction_is_clear_of_the_k_point_error": true, "orbital_moments_μB": {"spins along c": {"V1": 0.037, "V2": 0.002}, "spins along [110]": {"V1": -0.031, "V2": -0.015}}}, "ground_state": {"method": "r²SCAN", "program": "dft", "energy_above_hull_meV_per_atom": 77, "magnetic_order": "ferrimagnetic"}, "notes_on_the_results": {"notes": ["Spin–orbit coupling is added to the collinear state by second variation. In r²SCAN the spin moments within atomic spheres are V1 1.47, V2 −1.43 μB.", "The easy axis is c. Spins at right angles to it, along [110], cost 0.156 meV per magnetic atom more, so K = 0.87 MJ/m³, to within about 0.06 from the k-points and how they are summed.", "In meV per magnetic atom, the energy along [110] less that along c is made of +0.145 from spin–orbit coupling in second variation with smearing, +0.022 from removing the smearing and −0.011 from the dipolar fields between the atoms (without a sample's shape). Half the change in each element's spin–orbit energy is V −0.247, Cu +0.023, Au +0.298. That splits what two elements cause together equally between them, and would add up to the first part if second order were exact. Here the shares add up to +0.074, which is far from it, so they are at best a rough guide to which element causes the anisotropy.", "Orbital moments are means over a site's atoms, projected on orthogonalised (Löwdin) atomic orbitals, in second variation, and positive where parallel to the atom's spin.", "The dipolar part is summed over the spin density of the run without spin–orbit coupling. It leaves out each atom's field on itself, taking an atom to be all the points that lie nearest to it. With touching spheres as the atoms, it would be −0.010 meV per magnetic atom, in place of −0.011.", "In its projected form, r²SCAN sees the spin density only along the direction that is being tested, so a tilt of the spins away from that direction has no exchange field.", "The finest k-mesh has 23,328 points. The directions' energies are summed on it by tetrahedra, which have no smearing but converge more slowly with the k-mesh. The density, the spin and orbital moments and the elements' shares have a Gaussian smearing of 0.1 eV. The PAW data and the cutoff, of 495 eV, are the defaults of the DFT code."]}, "run_times": {"this_property": ["r²SCAN single point (4 atoms, 864 k-points, spin-polarised): 18 s on 4 vCPUs (Intel Xeon).", "NumPy and SciPy, dipolar sum over the spin density: 1 s on 4 vCPUs (Intel Xeon).", "r²SCAN single point with force-theorem magnetic anisotropy, continued from the converged state, 2 runs (4 atoms, 864 k-points, spin-polarised): 2.2 min (6,912-point k-mesh for the non-self-consistent bands) and 3.5 min (23,328-point k-mesh for the non-self-consistent bands) on 4 vCPUs (Intel Xeon).", "Together these used 24 vCPU-minutes."]}}